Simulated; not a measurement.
{"formula": "Hg2IBr", "space_group": "I4mm", "property": "Bader charges", "method": {"name": "r²SCAN+rVV10, with Bader's analysis of the density", "program": "our DFT code", "known_error": "In our tests on over 100 crystals, our DFT code's and VASP's mean charges of an element differed by 0.01 e in the median, and by about 0.3 e at most, in perchlorates, where our DFT code's match a calculation with all the electrons."}, "notes": ["A Bader charge is not an oxidation state: in a salt it's usually smaller, and in an alloy it also counts how the atoms share the space.", "Our own script averages the atoms' charges, and gives any maximum of the density on a bond between two like atoms of a non-metal or metalloid to those atoms.", "The values leave out spin–orbit coupling.", "The remaining notes are on the crystal's structure and ground state.", "With spin–orbit coupling a gap in r²SCAN+rVV10 is usually too narrow, so it needn't be nearer the real one than the gap without."], "caution": "The crystal's structure or ground state is in some doubt; see the notes after the results.", "values": {"mean_charges_e": {"Hg": 0.38, "I": -0.28, "Br": -0.48}, "mean_basin_volumes_Å3": {"Hg": 28.3, "I": 39.9, "Br": 34.0}}, "structure": {"cell": {"a": 4.766, "c": 11.489}, "sites": [["Hg", "2a", 0, 0, 0], ["Hg", "2a", 0, 0, 0.2259], ["I", "2a", 0, 0, 0.4644], ["Br", "2a", 0, 0, 0.7732]], "relaxed_in": "r²SCAN+rVV10", "starting_structure": "a calculated one from the Open Quantum Materials Database"}, "ground_state": {"method": "r²SCAN+rVV10", "program": "our DFT code", "energy_above_hull_meV_per_atom": 4, "magnetic_order": "none"}, "notes_on_the_results": {"notes": ["The remaining notes are on the crystal's structure and ground state.", "In our tests on crystals of molecules, so narrow a gap in r²SCAN+rVV10 was typically 25 to 40% narrower than HSE06's, which may itself be too narrow."]}, "run_times": {"this_property": ["Our DFT code, r²SCAN+rVV10 single point with Bader charges (4 atoms, 288 k-points): 21 s on 4 vCPUs (Intel Xeon)."]}}